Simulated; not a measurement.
{"formula": "FeSiP3O11", "space_group": "R-3c", "property": "infrared spectrum", "method": {"name": "r²SCAN+U (U = 2.5 eV on Fe), from the harmonic vibrations at Γ and the Born charges, with those charges from Berry phases, and with the electronic permittivity in HSE06", "program": "dft", "known_error": "In our tests of r²SCAN on 200 measured infrared and Raman lines of 41 crystals, half of the frequencies were within 1.6% and nine in ten within 7%, soft ones worst, but no intensity was compared with a measurement; none of those tests was on a magnet."}, "notes": ["In our tests HSE06's electronic permittivity was 5% below the measured one in MnO, and 7 to 25% below PBEsol+U's in four oxides.", "By symmetry, the optical modes are 15A1g + 31Eg, seen in Raman spectra alone; 16A2u + 32Eu, seen in infrared spectra alone; and 16A1u + 16A2g, seen in neither.", "Only a few kinds of bond are examined in naming a mode's motion, so it may also stretch others.", "The lines are at their harmonic, transverse frequencies. Stability away from Γ wasn't calculated. Intensities are areas, averaged over directions and for a mole of the formula as it's written. A relative one has the largest as 100, and is null where symmetry forbids the line. Brackets give the direction of the field that is absorbed. Only the main shares of the kinetic energy are given.", "The remaining notes are on the crystal's structure and ground state.", "In our tests on oxides, the gap in r²SCAN with a U missed measured ones by 0.5 eV on average, and was about as often too wide as too narrow.", "r²SCAN+U can choose the wrong magnetic order, or give one to a crystal that really has none."], "caution": "Some of these results are doubtful; see the notes after them.", "values": {"infrared_active_lines": 48, "strongest_line_cm-1": 1187, "its_intensity_km_per_mol": 3135, "total_intensity_km_per_mol": 14846, "highest_polar_longitudinal_frequency_cm-1": 1331, "lines": [{"frequency_cm-1": 53, "symmetry": "Eu (⊥ c)", "relative_intensity": 0, "raman_active": false, "kinetic_energy": "O 61%, P 19%, Fe 19%"}, {"frequency_cm-1": 78, "symmetry": "Eg", "relative_intensity": null, "raman_active": true, "kinetic_energy": "O 71%, P 23%"}, {"frequency_cm-1": 78, "symmetry": "Eu (⊥ c)", "relative_intensity": 0, "raman_active": false, "kinetic_energy": "O 72%, P 21%"}, {"frequency_cm-1": 117, "symmetry": "Eg", "relative_intensity": null, "raman_active": true, "kinetic_energy": "O 72%, P 22%"}, {"frequency_cm-1": 126, "symmetry": "Eg", "relative_intensity": null, "raman_active": true, "kinetic_energy": "O 62%, P 28%"}, {"frequency_cm-1": 128, "symmetry": "Eu (⊥ c)", "relative_intensity": 0, "raman_active": false, "kinetic_energy": "O 79%"}, {"frequency_cm-1": 131, "symmetry": "A1g", "relative_intensity": null, "raman_active": true, "kinetic_energy": "O 45%, Fe 34%, P 21%"}, {"frequency_cm-1": 132, "symmetry": "A1u", "relative_intensity": null, "raman_active": false, "kinetic_energy": "O 65%, Si 23%"}, {"frequency_cm-1": 135, "symmetry": "A2g", "relative_intensity": null, "raman_active": false, "kinetic_energy": "O 66%, Fe 31%"}, {"frequency_cm-1": 141, "symmetry": "A2u (∥ c)", "relative_intensity": 0, "raman_active": false, "kinetic_energy": "O 68%"}, {"frequency_cm-1": 153, "symmetry": "Eg", "relative_intensity": null, "raman_active": true, "kinetic_energy": "O 53%, Fe 33%"}, {"frequency_cm-1": 160, "symmetry": "Eg", "relative_intensity": null, "raman_active": true, "kinetic_energy": "O 69%, P 20%"}, {"frequency_cm-1": 172, "symmetry": "A2g", "relative_intensity": null, "raman_active": false, "kinetic_energy": "O 50%, Fe 25%, P 25%"}, {"frequency_cm-1": 173, "symmetry": "Eu (⊥ c)", "relative_intensity": 0, "raman_active": false, "kinetic_energy": "O 76%, P 16%"}, {"frequency_cm-1": 174, "symmetry": "A1g", "relative_intensity": null, "raman_active": true, "kinetic_energy": "O 80%"}, {"frequency_cm-1": 176, "symmetry": "A1u", "relative_intensity": null, "raman_active": false, "kinetic_energy": "O 67%, P 19%"}, {"frequency_cm-1": 178, "symmetry": "A2g", "relative_intensity": null, "raman_active": false, "kinetic_energy": "O 72%, P 26%"}, {"frequency_cm-1": 184, "symmetry": "A2u (∥ c)", "relative_intensity": 0, "raman_active": false, "kinetic_energy": "O 72%, P 21%"}, {"frequency_cm-1": 189, "symmetry": "Eu (⊥ c)", "relative_intensity": 0, "raman_active": false, "kinetic_energy": "O 71%, P 15%"}, {"frequency_cm-1": 190, "symmetry": "Eg", "relative_intensity": null, "raman_active": true, "kinetic_energy": "O 48%, Fe 35%"}, {"frequency_cm-1": 199, "symmetry": "Eu (⊥ c)", "relative_intensity": 1, "raman_active": false, "kinetic_energy": "O 83%"}, {"frequency_cm-1": 211, "symmetry": "Eg", "relative_intensity": null, "raman_active": true, "kinetic_energy": "O 64%, Fe 22%"}, {"frequency_cm-1": 211, "symmetry": "Eu (⊥ c)", "relative_intensity": 2, "raman_active": false, "kinetic_energy": "O 72%"}, {"frequency_cm-1": 212, "symmetry": "A2u (∥ c)", "relative_intensity": 0, "raman_active": false, "kinetic_energy": "O 71%, P 15%"}, {"frequency_cm-1": 212, "symmetry": "A1u", "relative_intensity": null, "raman_active": false, "kinetic_energy": "Fe 49%, O 37%"}, {"frequency_cm-1": 226, "symmetry": "Eu (⊥ c)", "relative_intensity": 2, "raman_active": false, "kinetic_energy": "Fe 51%, O 45%"}, {"frequency_cm-1": 228, "symmetry": "Eg", "relative_intensity": null, "raman_active": true, "kinetic_energy": "O 88%"}, {"frequency_cm-1": 235, "symmetry": "A1g", "relative_intensity": null, "raman_active": true, "kinetic_energy": "O 65%, Fe 30%"}, {"frequency_cm-1": 240, "symmetry": "A1u", "relative_intensity": null, "raman_active": false, "kinetic_energy": "O 70%"}, {"frequency_cm-1": 243, "symmetry": "Eu (⊥ c)", "relative_intensity": 0, "raman_active": false, "kinetic_energy": "O 84%"}, {"frequency_cm-1": 245, "symmetry": "A2g", "relative_intensity": null, "raman_active": false, "kinetic_energy": "O 69%, P 31%"}, {"frequency_cm-1": 251, "symmetry": "A2u (∥ c)", "relative_intensity": 3, "raman_active": false, "kinetic_energy": "O 80%"}, {"frequency_cm-1": 255, "symmetry": "A2g", "relative_intensity": null, "raman_active": false, "kinetic_energy": "O 79%"}, {"frequency_cm-1": 256, "symmetry": "A1g", "relative_intensity": null, "raman_active": true, "kinetic_energy": "O 60%, P 22%, Fe 17%"}, {"frequency_cm-1": 258, "symmetry": "Eg", "relative_intensity": null, "raman_active": true, "kinetic_energy": "O 72%"}, {"frequency_cm-1": 267, "symmetry": "A1u", "relative_intensity": null, "raman_active": false, "kinetic_energy": "O 84%"}, {"frequency_cm-1": 274, "symmetry": "Eu (⊥ c)", "relative_intensity": 23, "raman_active": false, "kinetic_energy": "O 52%, Fe 41%"}, {"frequency_cm-1": 285, "symmetry": "Eu (⊥ c)", "relative_intensity": 0, "raman_active": false, "kinetic_energy": "O 89%"}, {"frequency_cm-1": 286, "symmetry": "Eg", "relative_intensity": null, "raman_active": true, "kinetic_energy": "O 68%, Fe 21%"}, {"frequency_cm-1": 297, "symmetry": "Eg", "relative_intensity": null, "raman_active": true, "kinetic_energy": "O 64%, Fe 30%"}, {"frequency_cm-1": 298, "symmetry": "A2u (∥ c)", "relative_intensity": 9, "raman_active": false, "kinetic_energy": "Fe 46%, O 46%"}, {"frequency_cm-1": 311, "symmetry": "A2g", "relative_intensity": null, "raman_active": false, "kinetic_energy": "O 67%, Fe 24%"}, {"frequency_cm-1": 325, "symmetry": "Eu (⊥ c)", "relative_intensity": 0, "raman_active": false, "kinetic_energy": "O 82%"}, {"frequency_cm-1": 327, "symmetry": "A1g", "relative_intensity": null, "raman_active": true, "kinetic_energy": "O 98%"}, {"frequency_cm-1": 333, "symmetry": "A2u (∥ c)", "relative_intensity": 2, "raman_active": false, "kinetic_energy": "O 82%"}, {"frequency_cm-1": 336, "symmetry": "Eu (⊥ c)", "relative_intensity": 1, "raman_active": false, "kinetic_energy": "O 84%"}, {"frequency_cm-1": 337, "symmetry": "Eg", "relative_intensity": null, "raman_active": true, "kinetic_energy": "O 75%, P 15%"}, {"frequency_cm-1": 337, "symmetry": "A1u", "relative_intensity": null, "raman_active": false, "kinetic_energy": "O 92%"}, {"frequency_cm-1": 346, "symmetry": "Eg", "relative_intensity": null, "raman_active": true, "kinetic_energy": "O 82%"}, {"frequency_cm-1": 355, "symmetry": "A2g", "relative_intensity": null, "raman_active": false, "kinetic_energy": "O 94%"}, {"frequency_cm-1": 359, "symmetry": "Eu (⊥ c)", "relative_intensity": 2, "raman_active": false, "kinetic_energy": "O 85%"}, {"frequency_cm-1": 377, "symmetry": "A1g", "relative_intensity": null, "raman_active": true, "kinetic_energy": "O 83%"}, {"frequency_cm-1": 394, "symmetry": "A2u (∥ c)", "relative_intensity": 12, "raman_active": false, "kinetic_energy": "O 74%"}, {"frequency_cm-1": 398, "symmetry": "Eg", "relative_intensity": null, "raman_active": true, "kinetic_energy": "O 83%"}, {"frequency_cm-1": 401, "symmetry": "A1u", "relative_intensity": null, "raman_active": false, "kinetic_energy": "O 78%"}, {"frequency_cm-1": 407, "symmetry": "A1g", "relative_intensity": null, "raman_active": true, "kinetic_energy": "O 83%"}, {"frequency_cm-1": 414, "symmetry": "Eu (⊥ c)", "relative_intensity": 4, "raman_active": false, "kinetic_energy": "O 81%"}, {"frequency_cm-1": 425, "symmetry": "Eu (⊥ c)", "relative_intensity": 0, "raman_active": false, "kinetic_energy": "O 70%, Si 18%"}, {"frequency_cm-1": 426, "symmetry": "Eg", "relative_intensity": null, "raman_active": true, "kinetic_energy": "O 67%, Si 20%"}, {"frequency_cm-1": 428, "symmetry": "Eu (⊥ c)", "relative_intensity": 9, "raman_active": false, "kinetic_energy": "O 77%"}, {"frequency_cm-1": 433, "symmetry": "Eu (⊥ c)", "relative_intensity": 13, "raman_active": false, "kinetic_energy": "O 78%"}, {"frequency_cm-1": 437, "symmetry": "A2u (∥ c)", "relative_intensity": 6, "raman_active": false, "kinetic_energy": "O 75%, P 20%"}, {"frequency_cm-1": 439, "symmetry": "Eg", "relative_intensity": null, "raman_active": true, "kinetic_energy": "O 77%"}, {"frequency_cm-1": 452, "symmetry": "Eg", "relative_intensity": null, "raman_active": true, "kinetic_energy": "O 83%"}, {"frequency_cm-1": 454, "symmetry": "A2g", "relative_intensity": null, "raman_active": false, "kinetic_energy": "O 97%"}, {"frequency_cm-1": 462, "symmetry": "A1u", "relative_intensity": null, "raman_active": false, "kinetic_energy": "O 51%, Fe 19%, P 17%"}, {"frequency_cm-1": 495, "symmetry": "A2u (∥ c)", "relative_intensity": 17, "raman_active": false, "kinetic_energy": "O 61%, P 37%"}, {"frequency_cm-1": 498, "symmetry": "A1g", "relative_intensity": null, "raman_active": true, "kinetic_energy": "O 89%"}, {"frequency_cm-1": 503, "symmetry": "Eg", "relative_intensity": null, "raman_active": true, "kinetic_energy": "O 60%, P 33%"}, {"frequency_cm-1": 504, "symmetry": "Eu (⊥ c)", "relative_intensity": 0, "raman_active": false, "kinetic_energy": "O 71%, P 27%"}, {"frequency_cm-1": 513, "symmetry": "A1u", "relative_intensity": null, "raman_active": false, "kinetic_energy": "O 85%"}, {"frequency_cm-1": 529, "symmetry": "Eu (⊥ c)", "relative_intensity": 0, "raman_active": false, "kinetic_energy": "O 75%, P 20%"}, {"frequency_cm-1": 530, "symmetry": "Eg", "relative_intensity": null, "raman_active": true, "kinetic_energy": "O 77%, P 18%"}, {"frequency_cm-1": 530, "symmetry": "A2g", "relative_intensity": null, "raman_active": false, "kinetic_energy": "O 69%, P 26%"}, {"frequency_cm-1": 560, "symmetry": "A1u", "relative_intensity": null, "raman_active": false, "kinetic_energy": "O 65%, P 33%"}, {"frequency_cm-1": 561, "symmetry": "A1g", "relative_intensity": null, "raman_active": true, "kinetic_energy": "O 64%, P 32%"}, {"frequency_cm-1": 564, "symmetry": "A2g", "relative_intensity": null, "raman_active": false, "kinetic_energy": "O 55%, P 30%"}, {"frequency_cm-1": 577, "symmetry": "Eg", "relative_intensity": null, "raman_active": true, "kinetic_energy": "O 70%, P 22%"}, {"frequency_cm-1": 582, "symmetry": "A2u (∥ c)", "relative_intensity": 1, "raman_active": false, "kinetic_energy": "O 76%, P 23%"}, {"frequency_cm-1": 584, "symmetry": "Eu (⊥ c)", "relative_intensity": 6, "raman_active": false, "kinetic_energy": "O 72%, P 22%"}, {"frequency_cm-1": 584, "symmetry": "Eg", "relative_intensity": null, "raman_active": true, "kinetic_energy": "O 76%, P 21%"}, {"frequency_cm-1": 599, "symmetry": "Eu (⊥ c)", "relative_intensity": 4, "raman_active": false, "kinetic_energy": "O 73%, P 19%"}, {"frequency_cm-1": 603, "symmetry": "A2g", "relative_intensity": null, "raman_active": false, "kinetic_energy": "O 65%, P 30%"}, {"frequency_cm-1": 610, "symmetry": "A1g", "relative_intensity": null, "raman_active": true, "kinetic_energy": "O 50%, P 29%, Si 20%"}, {"frequency_cm-1": 670, "symmetry": "A2u (∥ c)", "relative_intensity": 0, "raman_active": false, "kinetic_energy": "O 54%, P 34%"}, {"frequency_cm-1": 680, "symmetry": "A1u", "relative_intensity": null, "raman_active": false, "kinetic_energy": "O 63%, P 30%"}, {"frequency_cm-1": 701, "symmetry": "Eu (⊥ c)", "relative_intensity": 2, "raman_active": false, "kinetic_energy": "O 53%, P 37%"}, {"frequency_cm-1": 708, "symmetry": "Eg", "relative_intensity": null, "raman_active": true, "kinetic_energy": "O 52%, P 38%"}, {"frequency_cm-1": 767, "symmetry": "A1g", "relative_intensity": null, "raman_active": true, "kinetic_energy": "O 45%, P 29%, Si 25%"}, {"frequency_cm-1": 768, "symmetry": "Eg", "relative_intensity": null, "raman_active": true, "kinetic_energy": "O 34%, P 33%, Si 33%"}, {"frequency_cm-1": 769, "symmetry": "Eu (⊥ c)", "relative_intensity": 0, "raman_active": false, "kinetic_energy": "O 34%, P 33%, Si 33%"}, {"frequency_cm-1": 795, "symmetry": "A1u", "relative_intensity": null, "raman_active": false, "kinetic_energy": "O 50%, P 48%"}, {"frequency_cm-1": 796, "symmetry": "A2g", "relative_intensity": null, "raman_active": false, "kinetic_energy": "Si 67%, O 23%"}, {"frequency_cm-1": 821, "symmetry": "Eg", "relative_intensity": null, "raman_active": true, "kinetic_energy": "P 48%, O 31%, Si 21%"}, {"frequency_cm-1": 824, "symmetry": "A1g", "relative_intensity": null, "raman_active": true, "kinetic_energy": "Si 40%, P 30%, O 29%"}, {"frequency_cm-1": 824, "symmetry": "Eu (⊥ c)", "relative_intensity": 18, "raman_active": false, "kinetic_energy": "P 49%, O 30%, Si 21%"}, {"frequency_cm-1": 938, "symmetry": "Eu (⊥ c)", "relative_intensity": 5, "raman_active": false, "kinetic_energy": "O 81%, P 16%", "motion": "stretches P–O"}, {"frequency_cm-1": 939, "symmetry": "Eg", "relative_intensity": null, "raman_active": true, "kinetic_energy": "O 81%, P 15%", "motion": "stretches P–O"}, {"frequency_cm-1": 958, "symmetry": "A2u (∥ c)", "relative_intensity": 81, "raman_active": false, "kinetic_energy": "O 79%, P 20%", "motion": "stretches P–O"}, {"frequency_cm-1": 1041, "symmetry": "A2g", "relative_intensity": null, "raman_active": false, "kinetic_energy": "O 88%", "motion": "stretches P–O"}, {"frequency_cm-1": 1054, "symmetry": "Eu (⊥ c)", "relative_intensity": 57, "raman_active": false, "kinetic_energy": "O 74%, P 17%", "motion": "stretches P–O and Si–O"}, {"frequency_cm-1": 1056, "symmetry": "Eu (⊥ c)", "relative_intensity": 38, "raman_active": false, "kinetic_energy": "O 71%, P 23%", "motion": "stretches P–O"}, {"frequency_cm-1": 1056, "symmetry": "Eg", "relative_intensity": null, "raman_active": true, "kinetic_energy": "O 74%, P 16%", "motion": "stretches P–O and Si–O"}, {"frequency_cm-1": 1060, "symmetry": "Eg", "relative_intensity": null, "raman_active": true, "kinetic_energy": "O 71%, P 24%", "motion": "stretches P–O"}, {"frequency_cm-1": 1073, "symmetry": "A2u (∥ c)", "relative_intensity": 12, "raman_active": false, "kinetic_energy": "O 96%", "motion": "stretches P–O"}, {"frequency_cm-1": 1091, "symmetry": "Eu (⊥ c)", "relative_intensity": 7, "raman_active": false, "kinetic_energy": "O 87%", "motion": "stretches P–O and Si–O"}, {"frequency_cm-1": 1092, "symmetry": "Eg", "relative_intensity": null, "raman_active": true, "kinetic_energy": "O 87%", "motion": "stretches P–O and Si–O"}, {"frequency_cm-1": 1097, "symmetry": "A1u", "relative_intensity": null, "raman_active": false, "kinetic_energy": "O 80%", "motion": "stretches P–O and Si–O"}, {"frequency_cm-1": 1104, "symmetry": "A2u (∥ c)", "relative_intensity": 8, "raman_active": false, "kinetic_energy": "O 73%, P 23%", "motion": "stretches P–O"}, {"frequency_cm-1": 1119, "symmetry": "A2g", "relative_intensity": null, "raman_active": false, "kinetic_energy": "O 84%", "motion": "stretches P–O and Si–O"}, {"frequency_cm-1": 1138, "symmetry": "A1g", "relative_intensity": null, "raman_active": true, "kinetic_energy": "O 82%", "motion": "stretches P–O and Si–O"}, {"frequency_cm-1": 1145, "symmetry": "Eu (⊥ c)", "relative_intensity": 1, "raman_active": false, "kinetic_energy": "O 74%, P 19%", "motion": "stretches P–O"}, {"frequency_cm-1": 1147, "symmetry": "Eg", "relative_intensity": null, "raman_active": true, "kinetic_energy": "O 74%, P 19%", "motion": "stretches P–O"}, {"frequency_cm-1": 1151, "symmetry": "A1u", "relative_intensity": null, "raman_active": false, "kinetic_energy": "O 76%, P 23%", "motion": "stretches P–O"}, {"frequency_cm-1": 1179, "symmetry": "Eg", "relative_intensity": null, "raman_active": true, "kinetic_energy": "O 57%, P 43%", "motion": "stretches P–O"}, {"frequency_cm-1": 1181, "symmetry": "Eg", "relative_intensity": null, "raman_active": true, "kinetic_energy": "O 56%, P 44%", "motion": "stretches P–O"}, {"frequency_cm-1": 1185, "symmetry": "A1g", "relative_intensity": null, "raman_active": true, "kinetic_energy": "O 60%, P 40%", "motion": "stretches P–O"}, {"frequency_cm-1": 1185, "symmetry": "A2g", "relative_intensity": null, "raman_active": false, "kinetic_energy": "O 57%, P 43%", "motion": "stretches P–O"}, {"frequency_cm-1": 1187, "symmetry": "Eu (⊥ c)", "relative_intensity": 100, "raman_active": false, "kinetic_energy": "O 57%, P 42%", "motion": "stretches P–O"}, {"frequency_cm-1": 1189, "symmetry": "Eu (⊥ c)", "relative_intensity": 7, "raman_active": false, "kinetic_energy": "O 56%, P 43%", "motion": "stretches P–O"}, {"frequency_cm-1": 1202, "symmetry": "A1g", "relative_intensity": null, "raman_active": true, "kinetic_energy": "O 66%, P 34%", "motion": "stretches P–O"}, {"frequency_cm-1": 1220, "symmetry": "A2g", "relative_intensity": null, "raman_active": false, "kinetic_energy": "O 66%, P 34%", "motion": "stretches P–O"}, {"frequency_cm-1": 1288, "symmetry": "A2u (∥ c)", "relative_intensity": 12, "raman_active": false, "kinetic_energy": "O 71%, P 21%", "motion": "stretches Si–O and P–O"}, {"frequency_cm-1": 1295, "symmetry": "A1u", "relative_intensity": null, "raman_active": false, "kinetic_energy": "O 63%, P 35%", "motion": "stretches P–O"}, {"frequency_cm-1": 1306, "symmetry": "A2u (∥ c)", "relative_intensity": 5, "raman_active": false, "kinetic_energy": "O 70%, P 22%", "motion": "stretches Si–O and P–O"}, {"frequency_cm-1": 1325, "symmetry": "A1u", "relative_intensity": null, "raman_active": false, "kinetic_energy": "O 75%", "motion": "stretches Si–O"}]}, "structure": {"cell": {"a": 8.326, "c": 39.23}, "sites": [["Fe", "12c", 0, 0, 0.158], ["Si", "12c", 0, 0, 0.0402], ["P", "36f", 0.0005, 0.2945, 0.2133], ["O", "6b", 0, 0, 0], ["O", "18e", 0.2101, 0, 0.25], ["O", "36f", 0.0434, 0.2016, 0.5534], ["O", "36f", 0.0771, 0.2199, 0.8719], ["O", "36f", 0.0898, 0.2256, 0.1887]], "relaxed_in": "r²SCAN+U (U = 2.5 eV on Fe)", "starting_structure": "a measured one from the Crystallography Open Database"}, "ground_state": {"method": "r²SCAN+U", "program": "dft", "energy_above_hull_meV_per_atom": 0, "magnetic_order": "antiferromagnetic"}, "notes_on_the_results": {"notes": ["The second strongest line, at 958 cm⁻¹, is 81% as strong as the strongest, so a small error could make them change places.", "The Born charges, as means over directions and each element's atoms, are 3.90 for Fe, 3.56 for Si, 3.96 for P and −1.76 for O. A line's dipole needn't follow from the mean Born charges, since their principal values run from −3.54 to −0.96 for O."]}, "run_times": {"this_property": ["r²SCAN+U finite-difference Γ-point phonons with their ground state (64 atoms, 16 k-points, spin-polarised): 77 min on 16 vCPUs (AMD EPYC).", "r²SCAN+U single point with Berry-phase polarisation, 33 runs (64 atoms, 3×3×3 k-mesh, spin-polarised): 4.3 to 11 min each on 16 vCPUs (AMD EPYC), summing to 4.7 h.", "HSE06 single point (64 atoms, 4 k-points, spin-polarised): 56 s on 16 vCPUs (AMD EPYC).", "HSE06 DFPT permittivity and Born charges with their ground state (64 atoms, 4 k-points, spin-polarised): 20 min on 32 vCPUs (AMD EPYC).", "Together these used 107 vCPU-hours."]}}